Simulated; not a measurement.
{"formula": "CsZnRhF6", "space_group": "Imma", "property": "orbital make-up of the electronic states", "method": {"name": "r²SCAN, with Löwdin's projections of the states", "program": "our DFT code", "known_error": "In our tests on 61 crystals, our DFT code and VASP agreed within 0.05 eV on a centre and 1 point on a share nine times in ten, but another choice of orbitals often changes a share by 10 to 60% of itself, and typically moves a centre by 0.1 eV, or by 0.3 for an early metal's d and 0.7 for a metal's p."}, "notes": ["Our DFT code projects the states on free atoms' orbitals, made orthogonal by Löwdin's method, and our own script averages over energy, so counts and shares are approximate.", "A shell's centre is the mean energy of the middle 80% of its filled states, over all its element's atoms, and its marks are the means around their 10% and 90% points. Its count includes its share of the bonds, so a formally empty shell has one too.", "What a shell has below the lowest energy that is counted, as in the 2s bands of N, O and F, is left out, so its count can be short.", "In our tests against measurement (in arXiv:1505.05245 and arXiv:2007.11150), r²SCAN put the d states of Zn and Cd 1.6 to 3.2 eV too high.", "Energies are from the valence-band top, and states are counted down to −12 eV, or −17 for Cs 5p and Zn 3d. A shell may have gaps between its marks, so its centre is a mean and needn't be a level. Weight in a distant band can pull a mark far out, and the centre too.", "The shares of the highest filled and the lowest empty state are means over any states that are degenerate with them. Those within 0.3 eV can differ, since a flatter band nearby can outweigh that state.", "The rest of the states lies in shells that aren't named, such as most elements' outer s, or in no orbital, as between the atoms. Most metals' empty p shells aren't projected on, so their neighbours' counts and shares take in part of that weight.", "The empty d shell of Cs isn't projected on, so the other atoms' shares take in part of that weight.", "These states are calculated without spin–orbit coupling, which would split Cs 5p.", "The remaining notes are on the crystal's structure and ground state.", "In our tests on compounds of Rh, Ir, Pd, Pt or Au with oxygen or a halogen, the gap in r²SCAN was typically 30 to 50% narrower than HSE06's, which may itself be too wide."], "structure": {"cell": {"a": 7.321, "b": 7.357, "c": 10.574}, "sites": [["Cs", "4e", 0, 0.25, 0.6383], ["Zn", "4a", 0, 0, 0], ["Rh", "4c", 0.25, 0.25, 0.25], ["F", "4e", 0, 0.25, 0.3244], ["F", "4e", 0, 0.25, 0.9349], ["F", "16j", 0.2013, 0.0526, 0.128]], "relaxed_in": "r²SCAN", "starting_structure": "a calculated one from the Alexandria database"}, "values": {"filled_shells": {"Cs 5p": {"electrons_per_atom": 6.0, "centre_eV": -6.84, "lower_mark_eV": -7.1, "upper_mark_eV": -5.8}, "Zn 3d": {"electrons_per_atom": 9.9, "centre_eV": -4.06, "lower_mark_eV": -5.9, "upper_mark_eV": -2.1}, "Rh 4d": {"electrons_per_atom": 7.1, "centre_eV": -1.92, "lower_mark_eV": -6.4, "upper_mark_eV": -0.1}, "F 2p": {"electrons_per_atom": 5.7, "centre_eV": -4.28, "lower_mark_eV": -6.4, "upper_mark_eV": -2.1}}, "shares_within_0.3_eV_of_the_valence_band_top_percent": {"Rh 4d": 72, "F 2p": 26, "Zn 3d": 1, "the rest": 2}, "shares_within_0.3_eV_of_the_conduction_band_bottom_percent": {"Rh 4d": 71, "F 2p": 21, "the rest": 8}, "shares_of_the_highest_filled_state_percent": {"Rh 4d": 69, "F 2p": 28, "Zn 3d": 2, "the rest": 2}, "shares_of_the_lowest_empty_state_percent": {"Rh 4d": 72, "F 2p": 19, "the rest": 8}}, "ground_state": {"method": "r²SCAN", "program": "our DFT code", "energy_above_hull_meV_per_atom": 0, "magnetic_order": "none"}, "notes_on_the_results": {"notes": ["The highest energy at which Cs 5p holds most of the states is −6.72 eV, with no empty range between that and the next filled states."]}, "run_times": {"this_property": ["Our DFT code, r²SCAN single point with density of states (18 atoms, 5×5×5 k-mesh, 11×11×11 k-mesh for the density of states): 51 s on 16 vCPUs (Intel Xeon)."]}}